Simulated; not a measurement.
{"formula": "Fe4Ru8Ga3Ge", "space_group": "R-3m", "property": "magnetic ground state among collinear orders", "method": {"name": "r²SCAN", "program": "dft", "known_error": "On metals of V to Ni other than oxides and halides in our tests, it told rightly whether a magnet has a net moment or is an antiferromagnet in 82 of 96, made strong magnets' net moments 14% too large on average, and gave moments to 13 of 22 that have no magnetic order. Its competing phases and elements may have used any of our builds. Put on one zero, their energies agreed within 0.13 meV per atom in nine of ten, but about one magnetic run in fifty ended in another state."}, "notes": ["The moments are spins alone, and a site's is that within a sphere whose radius is about 0.4 of its atom's shortest bond.", "A label such as Fe1 counts that element's sites, in the structure's order.", "Plain r²SCAN's moments in the antiferromagnetic metals that we tested were about right where the measured ones are large, but 1 to 2 μB too high where those are about 2 μB or less. Plain r²SCAN also gives moments, small or large, to many metals that have no magnetic order."], "caution": "Some of these results are doubtful; see the notes after them.", "structure": {"cell": {"a": 4.204, "c": 41.357}, "sites": [["Fe", "6c", 0, 0, 0.1241], ["Fe", "6c", 0, 0, 0.3749], ["Ru", "6c", 0, 0, 0.0626], ["Ru", "6c", 0, 0, 0.1868], ["Ru", "6c", 0, 0, 0.3125], ["Ru", "6c", 0, 0, 0.4381], ["Ga", "3a", 0, 0, 0], ["Ga", "6c", 0, 0, 0.2499], ["Ge", "3b", 0, 0, 0.5]], "relaxed_in": "r²SCAN", "starting_structure": "a calculated one, made by putting other elements into a structure from the Materials Project or the Crystallography Open Database and relaxing it with the learned potential PET-OMat"}, "values": {"magnetic_order": "antiferromagnetic", "kind_of_order_is_decided_in_this_method": true, "net_moment_μB_per_formula_unit": 0.0, "site_moments_μB": {"Fe1": [3.14, -3.14], "Fe2": [3.13, -3.13], "Ru1": [0.23, -0.23], "Ru2": [0.23, -0.23], "Ru3": [0.27, -0.27], "Ru4": [0.35, -0.35]}, "list_of_orders": [{"order": "spins opposed in 1/3 of the Fe1–Fe2 pairs at 4.18 Å, 5/9 of the Fe2–Fe2 pairs at 4.21 Å and 1/3 of the Fe1–Fe1 pairs at 4.26 Å", "energy_meV_per_magnetic_atom": -21}, {"order": "the ground state's order (spins opposed in all of the Fe1–Fe2 pairs at 4.18 Å, 1/3 of the Fe2–Fe2 pairs at 4.21 Å and all of the Fe1–Fe1 pairs at 4.26 Å)", "energy_meV_per_magnetic_atom": -17.4}, {"order": "spins opposed in all of the Fe1–Fe2 pairs at 4.18 Å, 1/3 of the Fe2–Fe2 pairs at 4.21 Å and none of the Fe1–Fe1 pairs at 4.26 Å", "energy_meV_per_magnetic_atom": -7.6}, {"order": "parallel spins", "energy_meV_per_magnetic_atom": 0}]}, "ground_state": {"method": "r²SCAN", "program": "dft", "energy_above_hull_meV_per_atom": 0}, "notes_on_the_results": {"notes": ["By their coarse meshes of k-points, the list's energies can be several meV off.", "Spins are opposed in all of the Fe1–Fe2 pairs at 4.19 Å and in none of the Fe1–Fe1 pairs at 4.20 Å. The spins form alternating (001) layers, 3.5 Å apart.", "This is the lowest state found from 20 collinear starts. The list's distances and energies, per Fe, are from rougher runs with fewer k-points, on the structure relaxed from parallel spins. With the two compared states relaxed and with the full k-points, this state lies 22 meV per Fe below parallel spins. The order that is lowest in the list ends 0.3 meV per Fe above this one. The list leaves out further states, from +0.7 up."]}}